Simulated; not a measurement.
{"formula": "SrIr2Al9", "space_group": "I4_1/amd", "property": "relaxed structure and formation energy", "method": {"name": "r²SCAN", "program": "dft", "known_error": "On alloys and other crystals with few anions or none in our tests, it missed measured formation enthalpies by 0.05 eV per atom and volumes by 1.5% on average. Its competing phases and elements may have used any of our builds. Put on one zero, their energies agreed within 0.13 meV per atom in nine of ten, but about one magnetic run in fifty ended in another state."}, "notes": ["A learned potential took the relaxation's first steps, and DFT finished it. No distortion of lower symmetry was looked for, except any that an order of spins or orbitals brings, so the crystal may be unstable against one.", "The values with spin–orbit coupling rest on a further run, with no atom moved. All the others leave it out.", "The hull is built from a list of measured and predicted phases of these elements, in the same method. Most of those were relaxed by a learned potential and then loosely by DFT, which in a few left the potential's cell as it was.", "In our tests the cohesive energies of 22 transition metals missed by 0.4 eV per atom on average, and a compound carries its elements' errors in proportion.", "The states at the Fermi level are averaged over about 0.1 eV.", "A label such as Al1 counts that element's sites, in the structure's order.", "The formation energy is relative to fcc Sr (ferromagnetic in r²SCAN, unlike the real metal; the moments lower that metal by about 8 meV per Sr atom), fcc Ir and fcc Al."], "structure": {"origin_choice": 2, "cell": {"a": 10.779, "c": 6.962}, "sites": [["Sr", "4a", 0, 0.75, 0.125], ["Ir", "8d", 0, 0, 0.5], ["Al", "4b", 0, 0.25, 0.375], ["Al", "32i", 0.1232, 0.0487, 0.1876]], "relaxed_in": "r²SCAN", "before_relaxation": {"source": "a calculated one from the Alexandria database", "space_group": "I4_1/amd", "origin_choice": 2, "cell": {"a": 10.837, "c": 7.004}, "sites": [["Sr", "4a", 0, 0.75, 0.125], ["Ir", "8d", 0, 0, 0.5], ["Al", "4b", 0, 0.25, 0.375], ["Al", "32i", 0.1225, 0.049, 0.186]]}}, "values": {"formation_energy_eV_per_atom": -0.571, "energy_above_hull_meV_per_atom": 24, "cohesive_energy_eV_per_atom": 4.6, "band_gap_eV": 0.0, "states_at_fermi_level_per_eV_per_atom": 0.46, "unenhanced_sommerfeld_coefficient_mJ_per_K2_per_mol_of_atoms": 1.08, "density_g_per_cm3": 5.87, "volume_Å3_per_atom": 16.85, "magnetic_order": "none", "formation_energy_with_spin_orbit_eV_per_atom": -0.565, "band_gap_with_spin_orbit_eV": 0.0, "states_at_fermi_level_with_spin_orbit_per_eV_per_atom": 0.45, "dimensions_of_bonding": 3, "is_polar": false, "nearest_neighbours_Å": {"Ir–Al": 2.6, "Sr–Al": 3.35}, "neighbours": {"Sr": "18 Al (8 at 3.35, 2 at 3.48 and 8 at 3.51 Å) and 4 Ir at 3.75 Å", "Ir": "10 Al (8 at 2.60 and 2 at 2.83 Å) and 2 Sr at 3.75 Å", "Al1": "4 Ir at 2.83 Å, 8 Al at 2.86 Å and 2 Sr at 3.48 Å", "Al2": "2 Ir at 2.60 Å, 8 Al at 2.66 to 2.87 Å and 2 Sr at 3.35 and 3.51 Å"}, "lowest_mixture_of_other_formulas": [{"formula": "SrIr2Al10", "space_group": "Cmcm", "share_of_atoms": 0.812, "formation_energy_eV_per_atom": -0.559, "structure_is_from": "Alexandria"}, {"formula": "Sr2Ir3Al9", "space_group": "Cmcm", "share_of_atoms": 0.146, "formation_energy_eV_per_atom": -0.737, "structure_is_by_analogy": true}, {"formula": "IrAl3", "space_group": "P6_3/mmc", "share_of_atoms": 0.042, "formation_energy_eV_per_atom": -0.742, "structure_is_from": "the Materials Project"}], "energy_above_that_mixture_meV_per_atom": 21}, "notes_on_the_results": {"notes": ["The crystal lies 24 meV per atom above another structure of this formula, one built by analogy with a form of SrCo₂Al₉, in space group P6/mmm. That structure has a formation energy of −0.595 eV per atom and 19.0 Å³ per atom, and is listed with 12 atoms in its primitive cell. On its own mesh of k-points, that structure's gap is zero in r²SCAN.", "No lower state came from starting with parallel or opposed spins."]}, "run_times": {"relaxation_and_ground_state": ["The learned potential PET-MAD, first guess at the structure, which DFT may not use (24 atoms): 9 s on 4 vCPUs (AMD EPYC).", "r²SCAN single point, 2 runs (24 atoms): 28 s (96 k-points, light settings) and 43 s (32 k-points, spin-polarised) on 4 vCPUs (Intel Xeon).", "r²SCAN single point, 9 runs: from 8 s (24 atoms, 96 k-points, spin-polarised, light settings) to 73 s (48 atoms, 108 k-points, spin-polarised, light settings) on 16 vCPUs, summing to 3.4 min.", "r²SCAN relaxation (24 atoms, 96 k-points, 4 steps): 9 s on 16 vCPUs (Intel Xeon).", "r²SCAN single point with band energies (24 atoms, 108 k-points, bands at 72 k-points): 26 s on 16 vCPUs (Intel Xeon).", "r²SCAN single point with density of states (24 atoms, 45 k-points, 360-point k-mesh for the density of states): 6 s on 16 vCPUs (AMD EPYC).", "r²SCAN+SOC single point with density of states (24 atoms, 45 k-points, 360-point k-mesh for the density of states): 51 s on 16 vCPUs (Intel Xeon).", "Together these used 85 vCPU-minutes."]}}